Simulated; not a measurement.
{"formula": "AgC3O5N5", "space_group": "P2_1/c", "property": "band gap", "method": {"name": "HSE06, without phonons or spin–orbit coupling, but for the values that name the coupling", "program": "dft", "known_error": "In our tests on 80 compounds of Cu or Ag, HSE06 missed the measured gap by 0.35 eV on average, and was usually too narrow."}, "notes": ["Coordinates of k are in the reciprocal axes of the conventional cell."], "structure": {"cell": {"a": 10.09, "b": 5.091, "c": 14.322, "beta": 103.53}, "sites": [["Ag", "4e", 0.1285, 0.1582, 0.1314], ["C", "4e", 0.2149, 0.5266, 0.3564], ["C", "4e", 0.3201, 0.1505, 0.8413], ["C", "4e", 0.4531, 0.2052, 0.9017], ["O", "4e", 0.0546, 0.66, 0.7954], ["O", "4e", 0.0969, 0.6635, 0.4681], ["O", "4e", 0.1786, 0.6768, 0.2042], ["O", "4e", 0.2292, 0.1791, 0.9966], ["O", "4e", 0.4241, 0.0526, 0.2781], ["N", "4e", 0.1456, 0.6885, 0.2831], ["N", "4e", 0.1771, -0.008, 0.9428], ["N", "4e", 0.3056, 0.1994, 0.2656], ["N", "4e", 0.4714, 0.5977, 0.5139], ["N", "4e", 0.4882, 0.6112, 0.1387]], "relaxed_in": "r²SCAN", "starting_structure": "a measured one from the Crystallography Open Database"}, "values": {"band_gap_eV": 2.68, "gap_type": "direct", "valence_top_at": "zone-boundary point k = (0.5, 0.5, 0)", "conduction_bottom_at": "zone-boundary point k = (0.5, 0.5, 0)", "least_direct_gap_eV": 2.68, "band_gap_with_spin_orbit_eV": 2.65}, "ground_state": {"method": "r²SCAN", "program": "dft", "energy_above_hull_meV_per_atom": 906, "band_gap_eV": 1.49, "magnetic_order": "none"}, "notes_on_the_results": {"notes": ["The conduction bands are as low at the zone-boundary point k = (0.5, 0.5, −0.5), to within 0.01 eV.", "The gap with spin–orbit coupling is HSE06's, less the 0.03 eV that the coupling takes from the gap in r²SCAN on this structure."]}, "run_times": {"this_property": ["HSE06 single point with band energies (56 atoms, 18 k-points, bands at 8 k-points): 79 s on 32 vCPUs (AMD EPYC).", "r²SCAN+SOC single point with band energies (56 atoms, 18 k-points, with a search for the band edges over many further k-points): 77 s on 16 vCPUs (AMD EPYC).", "Together these used 63 vCPU-minutes.", "Of these, the runs added for a study of the band edges with spin–orbit coupling (methods run: r²SCAN+SOC) used 21 vCPU-minutes.", "A calculation may also rest on runs that weren't added for it."]}}